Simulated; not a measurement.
{"formula": "FeSn", "space_group": "P6/mmm", "property": "dilute substitutional solute", "of": {"solute": "Mn"}, "method": {"name": "r²SCAN supercell, relaxed in a fixed cell and corrected for its strain", "program": "dft", "known_error": "In pure non-magnetic metals, plain r²SCAN missed 22 measured heats of solution by 0.13 eV on average and up to 0.5, 32 changes of volume by 0.6 Å³ and up to 3.8, with transition metals' the worst, and 18 bindings with a vacancy by 0.07 eV and up to 0.2, and all three heats at saturation were 0.3 to 0.7 eV too high; no compound was checked; no magnet was checked in this functional."}, "notes": ["One atom of Mn took the place of one of Fe or Sn in a ferromagnetic supercell of 48 atoms that repeats every 10.5 Å, and the atoms were relaxed in the fixed cell. Each of three unlike sites was calculated.", "An element's sites are numbered in the order in which the structure lists them.", "The values leave out spin–orbit coupling.", "The remaining notes are on the crystal's structure and ground state.", "r²SCAN puts the magnetic metals Cr, Fe and Co too low in energy beside many of their compounds, so one that has been made can seem unstable, most of all where that element is among its competing phases. r²SCAN puts grey tin, the reference for Sn, about 0.1 eV per atom too far below white tin, the metal (against the real difference in Mehl et al., arXiv:2010.07168). So a metal's formation energy can be about 0.1 eV too high for each Sn atom, as our fit to measured intermetallics also finds, with a wide scatter. That changes its energy above the hull only where elemental Sn is a competing phase.", "r²SCAN can give a metal moments that are too large, or that the real one lacks, and can choose the wrong order."], "values": {"replaces": "Fe", "heat_of_solution_from_its_element_eV": -0.21, "chemical_potential_of_the_replaced_atom_for_that_heat_from_its_element_eV": 0.0, "heat_of_solution_at_saturation_eV": -0.11, "change_of_volume_Å3_per_solute_atom": 1.8, "solute_moment_μB": 3.1}, "structure": {"cell": {"a": 5.31, "c": 4.515}, "sites": [["Fe", "3f", 0.5, 0, 0], ["Sn", "1a", 0, 0, 0], ["Sn", "2d", "1/3", "2/3", 0.5]], "relaxed_in": "r²SCAN", "starting_structure": "a measured one from the Crystallography Open Database"}, "ground_state": {"method": "r²SCAN", "program": "dft", "energy_above_hull_meV_per_atom": 69, "magnetic_order": "ferromagnetic"}, "notes_on_the_results": {"notes": ["Its heat of solution on Fe is −0.21 eV, counted from antiferromagnetic δ-Mn (space group Im-3m, lower in r²SCAN than its usual form), so dissolving it gives off heat. By these energies the host lies above a mixture of other phases, and so can't grow in equilibrium. The conditions that those would set stand in for its growth, with a chemical potential, counted from the element at 0 K, of 0.00 eV for Fe. The heat would be 0.02 eV on Sn2 and 0.96 eV on Sn1. At saturation the heat on Fe is −0.11 eV, with chemical potentials, counted from the elements at 0 K, of −0.10 eV for Mn and 0.00 eV for Fe, in equilibrium with elemental Fe, elemental Sn and solid Mn₃Sn₂ from the Materials Project. With little or no cost even then, it may dissolve far beyond the dilute limit, or form a compound that isn't listed. The host lies 69 meV per atom above its competing phases of other formulas, and is taken as level with them for the chemical potentials, which is a convention: setting them by the host and some of those phases could move a heat by many times that much.", "With the Mn on Fe, relaxing moves the nearest atoms: 4 Fe by 0.03 Å outwards; 6 Sn by 0.01 Å outwards. The Mn stays on the site, and as nearest neighbours has 6 Sn at 2.66 to 2.74 Å and 4 Fe at 2.68 Å. By the cell's stress and the host's bulk modulus, each atom of Mn would swell the crystal by 1.8 Å³, or 10% of a mean atom's volume. The Mn has a moment of 3.15 μB, along the host's. It changes the crystal's net moment by +0.08 μB.", "On Sn2 the Mn would change the volume by −7.1 Å³, has a moment of 3.95 μB along the host's, and has 6 Fe at 2.73 Å and 3 Sn at 2.90 Å. On Sn1 it would change the volume by −5.4 Å³, has a moment of 4.10 μB along the host's, and has 6 Fe at 2.65 Å.", "No site between the atoms was calculated. Each cell was relaxed again after the Mn had been pushed 0.3 Å off its place, so that no symmetry could hold it. That gained no more than 0.02 eV. A lower form may still have been missed. Zero-point motion and the entropy of vibrations are left out."]}, "run_times": {"this_property": ["Choice of a supercell: 3 s on 16 vCPUs (Intel Xeon).", "r²SCAN single point (6 atoms, 1,536 k-points, spin-polarised): 33 s on 4 vCPUs (AMD EPYC).", "r²SCAN single point, 2 runs (6 atoms, 1,536 k-points, spin-polarised): 57 to 58 s each on 4 vCPUs (AMD EPYC).", "r²SCAN single point, 9 runs (48 atoms, spin-polarised): from 27 s (3×3×3 k-mesh) to 4.0 min (192 k-points) on 16 vCPUs (AMD EPYC), summing to 15 min.", "r²SCAN relaxation in a fixed cell, 9 runs (48 atoms, 3×3×3 k-mesh, spin-polarised): from 41 s (4 steps) to 3.5 min (6 steps) on 16 vCPUs (AMD EPYC), summing to 17 min.", "Together these used 8.7 vCPU-hours.", "Its runs, timed or not, include those on the perfect crystal, but not any shared ones behind its elements' energies and its competing phases."]}}